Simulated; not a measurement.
{"series": "Pairs of Ag on a site of Cd with a defect on a site of Cd in zinc-blende CdTe, at the charge -2", "what_changes": "the partner", "about": "These values are gathered from the members' own records, and the series may have further members that aren't given here. A pair of members is compared in the methods that have both. The methods disagree on it if two put it in opposite orders, each by more than any stated margin, and it's otherwise too close to tell if one is within that margin. Signs are counted likewise. A percentage is null where the mean size is within the margin. Agreement between methods doesn't show that they're right.", "quantities": [{"quantity": "the relaxation volume with the Fermi level tied to the valence band's edge, in Å³", "methods_and_checks": ["Plane-wave PAW DFT, from supercells' stresses, with each method on its own lattice. Against measurements, and as a share of their mean size, HSE06 missed the volumes of 12 dopants in Si, Ge, GaAs and diamond by 20% on average, the pressure shifts of 16 levels in Si, Ge, GaAs and InP by 19%, and the traceless dipoles of 6 defects in Si and diamond by 26%, with every clear sign right. Most of those levels' shifts are largely the band's own. No other host was checked, and so no oxide or nitride."], "members": [{"member": "Na on a site of Cd", "note": "In the search this pair lay above its separated parts at every Fermi level, so it isn't bound, and would last only while they can't move.", "HSE06": 3.3, "DD-r²SCAN": 2.5, "r²SCAN": 1.5}, {"member": "a vacancy of Cd", "HSE06": -29.0, "DD-r²SCAN": -31.1, "r²SCAN": -34.7}], "agreement": {"margin": 0.7, "all methods": {"on_each_member's_sign": {"agree": 2, "disagree": 0}, "on_each_pair's_order": {"agree": 1, "disagree": 0}}, "DD-r²SCAN against HSE06": {"on_each_member's_sign": {"agree": 2, "disagree": 0}, "on_each_pair's_order": {"agree": 1, "disagree": 0}, "mean_difference": -1.45, "mean_absolute_difference_as_percent_of_the_mean_size": 9.0, "mean_absolute_difference_in_changes_between_members_as_percent_of_their_mean_size": 4.0}, "r²SCAN against HSE06": {"on_each_member's_sign": {"agree": 2, "disagree": 0}, "on_each_pair's_order": {"agree": 1, "disagree": 0}, "mean_difference": -3.75, "mean_absolute_difference_as_percent_of_the_mean_size": 23.2, "mean_absolute_difference_in_changes_between_members_as_percent_of_their_mean_size": 12.1}}}]}